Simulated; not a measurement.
{"formula": "BaAgP", "space_group": "P-6m2", "property": "effective masses", "method": {"name": "r²SCAN+rVV10 without spin–orbit coupling or phonons, as the bare bands' conductivity masses, averaged over each edge's carriers at 300 K", "program": "The DFT code and BoltzTraP2 26.3.1"}, "notes": ["A carrier's mass is the harmonic mean over directions.", "The distance to the next band is the least at one k-point, among the states within 0.1 eV of the edge.", "Spin–orbit coupling splits a degenerate valence top, and can make the holes' density-of-states mass lighter.", "Coordinates of k are in the reciprocal axes of the conventional cell."], "caution": "Some of these results are doubtful; see the notes after them.", "values": {"electron_mass_mₑ": 1.4, "electron_masses_by_direction_mₑ": {"in the ab plane": 1.7, "along c": 1.0}, "electron_density_of_states_mass_mₑ": 5.9, "effective_density_of_conduction_states_at_300_K_per_cm3": 3.6e+20, "conduction_bottom_at": "near k = (0.39, 0, 0.5)", "distance_to_the_next_conduction_band_eV": 0.47, "hole_mass_mₑ": 0.25, "hole_masses_by_direction_mₑ": {"in the ab plane": 0.18, "along c": 1.1}, "hole_density_of_states_mass_mₑ": 0.51, "effective_density_of_valence_states_at_300_K_per_cm3": 9.1e+18, "valence_top_at": "A", "distance_to_the_next_valence_band_eV": 0.0}, "structure": {"cell": {"a": 4.443, "c": 4.52}, "sites": [["Ba", "1a", 0, 0, 0], ["Ag", "1d", "1/3", "2/3", 0.5], ["P", "1f", "2/3", "1/3", 0.5]], "relaxed_in": "r²SCAN+rVV10", "starting_structure": "a calculated one from the Alexandria database"}, "ground_state": {"method": "r²SCAN+rVV10", "program": "dft", "energy_above_hull_meV_per_atom": 21, "magnetic_order": "none"}, "notes_on_the_results": {"notes": ["Two bands meet at the valence top, to within 5 meV.", "The gap of these bands, 0.32 eV, is well under HSE06's with spin–orbit coupling, 0.65, so a light band's mass is probably too light.", "The remaining notes are on the crystal's structure and ground state.", "The crystal lies 21 meV per atom above another structure of this formula, a measured one (COD 7209317) in space group P6_3/mmc.", "In r²SCAN+rVV10, a gap as narrow as this crystal's is often half the real one, or less."], "on_the_method": {"known_error": "These bands' gap is far from HSE06's, which our tests don't cover, and a light band's mass can then be off by a factor of two or more."}}, "run_times": {"this_property": ["r²SCAN+rVV10 single point with band energies, 7 runs (3 atoms, 7×7×7 k-mesh): from 5 s (bands at 1 k-point) to 12 s (bands at 320 k-points) on 4 vCPUs (AMD EPYC), summing to 59 s.", "BoltzTraP2, band interpolation and Boltzmann transport (3 atoms, 3 bands, 684 irreducible k-points): 84 s on 4 vCPUs (AMD EPYC).", "Together these used 9.5 vCPU-minutes."]}}